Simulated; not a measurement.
{"formula": "AgBS2", "space_group": "I-42d", "property": "surface energy and band edges", "of": {"face": "(1 0 3)", "terminations": ["half a plane of S, with Ag at 0.32 Å beneath it as cut", "half a plane of S, with Ag at 0.32 Å beneath it as cut"]}, "method": {"name": "r²SCAN on a slab, with HSE06 for the band edges that are marked so", "program": "dft", "known_error": "In our tests on ten faces, ionisation energies were on average 0.4 eV off in HSE06 and 0.8 in r²SCAN, and up to 1.1 and 1.7 too low (MgO), and seven faces' affinities 0.3 and 0.4 eV off on average, and up to 0.9 and 1.2; the surface energy is untested."}, "notes": ["The band edges are the crystal's own, and leave out the face's states in the gap, which either side may hold.", "The cut leaves half of one plane on each side, and a face that ends in a whole plane can have very different values.", "The cut breaks 5.9 Ag–S (2.55 Å) and 5.9 B–S (1.95 Å) bonds per nm², for the two new faces together.", "The slab's two sides end in the same planes, but their atoms may lie differently, so its energy and stress are their means, and any pair of numbers has one for each.", "The slab is bare and stoichiometric. A learned potential (PET-OMat) chose its cut and starting positions, from which r²SCAN relaxed it, with its middle held. A reconstruction may have been missed.", "The remaining notes are on the crystal's structure and ground state.", "r²SCAN puts Cu's and Ag's filled d levels too high, so such a compound's gap is typically 0.6 to 1.1 eV too narrow, and can close."], "caution": "Some of these results are doubtful; see the notes after them.", "values": {"mean_surface_energy_J_per_m2": 0.32, "ionisation_energy_eV": [5.97, 5.96], "electron_affinity_eV": [3.62, 3.62], "ionisation_energy_hse06_eV": [6.45, 6.44], "electron_affinity_hse06_eV": [3.44, 3.43], "empty_surface_states_below_conduction_bottom_eV": 0.58, "mean_tensile_surface_stress_averaged_over_directions_N_per_m": 0.5, "outer_atoms_move_out_from_slab_middle_A": [{"S": 0.29}, {"S": 0.29}]}, "structure": {"cell": {"a": 5.499, "c": 8.539}, "sites": [["Ag", "4a", 0, 0, 0], ["B", "4b", 0, 0, 0.5], ["S", "8d", 0.3397, 0.25, 0.125]], "relaxed_in": "r²SCAN", "starting_structure": "a calculated one from the Alexandria database", "slab": {"atoms": 112, "thickness_A": 17.7, "surface_cell": {"a": 9.69, "b": 11.0, "gamma": 73.5}}}, "ground_state": {"method": "r²SCAN", "program": "dft", "energy_above_hull_meV_per_atom": 44, "magnetic_order": "none"}, "notes_on_the_results": {"notes": ["Relaxing moves B atoms by up to 1.3 Å, so the values are of a face that has rearranged, and may no longer end as it was cut.", "Another cut of this face gives 0.35 J/m², as the mean of its two sides.", "The remaining notes are on the crystal's structure and ground state.", "The crystal lies 44 meV per atom above another structure of this formula, one built by analogy with a form of NaBS₂, in space group R3c."]}, "run_times": {"this_property": ["The learned potential PET-OMat, first guess at the structure, which DFT may not use (8 atoms): 7 s on 4 vCPUs (AMD EPYC).", "The learned potential PET-OMat, screening and relaxations of candidate slabs, 3 runs (at most 128 atoms): from 2.1 min (1 face) to 5.8 min (14 faces) on 16 vCPUs (AMD EPYC), summing to 10 min.", "r²SCAN relaxation in a fixed cell (24 atoms, 9 k-points, cell with vacuum, 6 steps): 44 s on 4 vCPUs (Intel Xeon 6975P-C).", "r²SCAN relaxation in a fixed cell, 2 runs (cell with vacuum, 6 steps): 26 s (56 atoms, 6 k-points) and 42 s (80 atoms, 4 k-points) on 16 vCPUs (AMD EPYC).", "r²SCAN single point, 5 runs: from 7 s (8 atoms, 120 k-points) to 66 s (56 atoms, 8 k-points, cell with vacuum) on 4 vCPUs, summing to 2.4 min.", "r²SCAN single point (80 atoms, 6 k-points, cell with vacuum): 4 s on one H100 GPU.", "r²SCAN relaxation in a fixed cell, 5 runs (cell with vacuum): from 20 s (40 atoms, 9 k-points, 6 steps) to 86 s (112 atoms, 4 k-points, 7 steps) on 16 vCPUs (AMD EPYC), summing to 3.7 min.", "r²SCAN single point, 11 runs: from 10 s (40 atoms, 6 k-points, cell with vacuum) to 4.5 min (112 atoms, 30 k-points, cell with vacuum) on 16 vCPUs (AMD EPYC), summing to 9.8 min.", "r²SCAN single point, 3 runs: from 12 s (8 atoms, 120 k-points) to 30 s (56 atoms, 3 k-points, cell with vacuum) on 4 vCPUs (AMD EPYC), summing to 62 s.", "r²SCAN single point with band energies, 4 runs (cell with vacuum): from 47 s (56 atoms, 12 k-points, bands at 22 k-points) to 2.4 min (112 atoms, 6 k-points, bands at 14 k-points) on 16 vCPUs (AMD EPYC), summing to 6.0 min.", "r²SCAN single point with band energies (8 atoms, 75 k-points, bands at 1 k-point): 6 s on 4 vCPUs (AMD EPYC).", "HSE06 single point with band energies (8 atoms, 75 k-points, bands at 3 k-points): 12 s on 16 vCPUs (AMD EPYC).", "HSE06 single point, 4 runs (cell with vacuum): from 37 s (24 atoms, 9 k-points) to 2.6 min (80 atoms, 4 k-points) on 16 vCPUs (AMD EPYC), summing to 5.8 min.", "Together these used 10 vCPU-hours and 4 s of an H100.", "These runs were for 4 cuts of its faces together."]}}